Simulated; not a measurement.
{"formula": "BaBi2Nb2O9", "space_group": "I4/mmm", "property": "lattice thermal conductivity", "of": {"temperature_K": 300}, "method": {"name": "harmonic phonons by finite displacements in r²SCAN", "program": "Our DFT code for the forces and phonopy 4.13 for the interpolation, with our own scripts for the force constants and sums", "known_error": "In our tests of r²SCAN, 11 of 136 crystals with a measured structure had an imaginary mode, and in 7 crystals whose lowest mode was at 20i to 73i cm⁻¹, VASP's lay within 9 cm⁻¹ of it."}, "notes": ["Wavevectors q are in the reciprocal axes of the conventional cell.", "The vibrations are calculated without spin–orbit coupling, which can shift them with such heavy atoms.", "The remaining notes are on the crystal's structure and ground state.", "The gap in r²SCAN is typically 20 to 30% too narrow, by our tests."], "caution": "Some of these results are doubtful; see the notes after them.", "structure": {"cell": {"a": 3.943, "c": 24.663}, "sites": [["Ba", "2a", 0, 0, 0], ["Bi", "4e", 0, 0, 0.2012], ["Nb", "4e", 0, 0, 0.4105], ["O", "2b", 0, 0, 0.5], ["O", "4d", 0, 0.5, 0.25], ["O", "4e", 0, 0, 0.3351], ["O", "8g", 0, 0.5, 0.0822]], "relaxed_in": "r²SCAN", "starting_structure": "a calculated one from the Open Quantum Materials Database"}, "values": {"conductivity_W_per_m_K": null}, "ground_state": {"method": "r²SCAN", "program": "our DFT code", "energy_above_hull_meV_per_atom": 21, "magnetic_order": "none"}, "notes_on_the_results": {"notes": ["No conductivity was calculated, since the Boltzmann equation needs every phonon to be real.", "There are imaginary modes at 3 of the 4 wavevectors that were calculated. The lowest calculated mode is 85i cm⁻¹ at q = (1/2, 1/2, 0). It has 54% of its kinetic energy on Bi and 45% on O, and moves the atoms mostly perpendicular to c. O moves furthest. So the crystal would distort at 0 K, unless zero-point motion prevents it. Heat can make such a structure stable, which harmonic phonons can't show.", "The remaining notes are on the crystal's structure and ground state.", "The crystal lies 21 meV per atom above another structure of this formula, one from the Materials Project in space group Cmc2_1."]}, "run_times": {"this_property": ["Our DFT code, r²SCAN single point (14 atoms, 200 k-points): 15 s on 4 vCPUs (AMD EPYC).", "Our DFT code, r²SCAN single point, 43 runs: from 13 s (14 atoms, 200 k-points) to 79 s (28 atoms, 100 k-points) on 16 vCPUs, summing to 22 min.", "Our DFT code, r²SCAN DFPT permittivity and Born charges with their ground state (14 atoms, 100 k-points, further k-points of its own for the field's response): 15 s on 16 vCPUs (AMD EPYC).", "phonopy, phonon spectrum and thermal properties from given force constants (14 atoms): 8 s on 4 vCPUs (Intel Xeon).", "phonopy, phonon density of states from given force constants (14 atoms): 4 s on 4 vCPUs (Intel Xeon).", "Together these used 5.9 vCPU-hours."]}}